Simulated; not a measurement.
{"material": "amorphous Si₀.₈Sc₀.₂O₁.₉ on GaN", "family": "amorphous insulators on GaN and silicon carbide", "design": {"channel": "GaN", "host": "Si", "guest": "Sc", "share": 0.2, "nitrogen": 0}, "what": "band alignment of amorphous Si₀.₈Sc₀.₂O₁.₉ on GaN(0001)", "method": "The line-up is the mean of 10 stacks in r²SCAN, and the insulator's edges are the median of 6 vibrating cells in dielectric-dependent PBE0. All were quenched with the learned potential PET-MAD. The channel's edges are HSE06's, with spin–orbit coupling. The code is our DFT code, but for the channel's lattice and spin–orbit shift and the permittivity, which are VASP's. The interfaces are abrupt, with no interlayer. A stack has a gap if r²SCAN gives it over 0.3 eV at its one k-point. The others are averaged in, and the barriers are unsound if they are the majority. The optical permittivity is from r²SCAN in VASP.", "check_against_measurements": {"summary": "Barriers for holes were compared with 18 photoemission values from three groups, mostly of simple oxides on GaN. A change of insulator within one group's values was 0.63 eV off, against 1.03 eV for predicting no change, but among the metal oxides alone it was hardly better than predicting no change. Barriers for electrons failed the same check (1.6 eV off, no better than no change), and oxynitrides, the interface's own dipole and the other properties are unchecked.", "properties": {"barrier for holes": {"bar": "missed, with an error in a change of 0.63 eV, where 0.5 was allowed and predicting no change gives 1.03", "least_change_taken_as_resolved": "0.65 eV"}}, "failed": {"barrier for electrons": "an error in a change of 1.63 eV, against a bar of 0.50 and 1.60 for predicting no change"}}, "known_limit": "Against 12 measured cases on GaN and SiC, ten of this method's conduction edges were within about 0.8 eV, as often high as low. MgO's was about 3 eV too low, and that of an oxide of Al and Ti 1.5 eV too high. So a change in the barrier for electrons between insulators was no better than predicting none.", "caveats": ["By our own rule, a cell is partly crystallised if its cations' strongest Bragg peak is over half a perfect crystal's. Glassy ones have 0.15 to 0.4 of it, and some lie between.", "The hybrid's gaps of these glasses can miss those of real films by about 2 eV either way. Silica's is 9.9 eV against a measured 8.9 (Afanas'ev and Stesmans, 2000), and MgO's barriers on GaN are 2.3 eV for holes and 0.1 for electrons, against a measured 1.2 and 2.8 (Supardan and colleagues, 2019)."], "against_photoemission": "This very pair wasn't compared. In the check's SiO₂ on GaN, the barrier for holes is within 0.1 eV of the median of 2 series of measurements (whose values span 1.2 eV). This design may miss by another amount.", "percent_of_stacks_with_a_gap": 100.0, "channel_gap_ev": 3.154, "values": {"electron_barrier_ev": 4.155, "hole_barrier_ev": 1.743, "insulator_gap_ev": 9.053, "density_g_cm3": 2.397, "optical_permittivity": 2.375}, "standard_errors_of_sampling": {"electron_barrier_ev": 0.205, "hole_barrier_ev": 0.175, "insulator_gap_ev": 0.151, "density_g_cm3": 0.025, "optical_permittivity": 0.021}, "partly_crystallised_but_counted_with_the_rest": {"stacks": "0 of 10", "cells_of_the_glass": "0 of 6"}, "definitions": "The barrier for holes is the channel's valence edge less the insulator's, and that for electrons is the insulator's conduction edge less the channel's. By our own rule, the glass's valence edge passes over one filled level for every 20 anions, which in oxides usually puts it 0.2 to 0.7 eV under the highest, and with nitrogen can put it further. Its conduction edge passes over up to as many empty levels that are spread over fewer than ten atoms.", "run_times": ["r²SCAN and HSE06 on the channel's crystal in our DFT code (4 atoms): 11 s on 16 vCPUs (Intel Xeon).", "melt, quench and vibrations of the glass with PET-MAD, 6 runs (116 atoms): 1,742 to 3,213 s each on 4 vCPUs (AMD EPYC, Intel Xeon).", "r²SCAN relaxation of the glass in our DFT code, 6 runs (116 atoms): 104 to 599 s each on 16 vCPUs (AMD EPYC, Intel Xeon).", "levels of the glass in our DFT code, once with HSE06 and twice with dielectric-dependent PBE0, 6 runs (116 atoms): 260 to 508 s each on 16 vCPUs (AMD EPYC, Intel Xeon).", "melt and quench of the insulator on the channel with PET-MAD, 10 runs (293 atoms): 1,412 to 2,044 s each on 16 vCPUs (AMD EPYC).", "r²SCAN relaxation of the stack in our DFT code, 10 runs (383 atoms): 265 to 794 s each on 16 vCPUs (AMD EPYC, Intel Xeon)."]}